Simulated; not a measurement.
{"formula": "La2AgSn2", "space_group": "C2/m", "property": "surface energy and work function", "of": {"face": "(2 0 -1)", "termination": "La, with Sn at 0.12 Å, La at 0.20 Å and Sn at 0.86 Å beneath it as cut"}, "method": {"name": "r²SCAN on a slab", "program": "dft", "known_error": "In our r²SCAN tests on four faces of Fe and Ni, work functions were 0.25 to 1.0 eV too low, and Fe's mean surface energy matched measurement; other magnets' are untested."}, "notes": ["The slab was started in the crystal's magnetic order, and no other was tried at the face.", "The surface stress is rough: in our test on one face of a metal, it went from 0.8 to 1.9 N/m with the mesh and the thickness.", "The cut breaks 12.2 La–Sn (3.37 to 3.52 Å), 6.1 La–La (4.03 to 4.10 Å), 4.1 La–Ag (3.52 Å) and 2.0 Sn–Sn (2.94 Å) bonds per nm², for the two new faces together.", "The slab is bare and stoichiometric. A learned potential (PET-OMat) chose its cut and starting positions, from which r²SCAN relaxed it. A reconstruction may have been missed, and no other thickness was tried.", "The values leave out spin–orbit coupling.", "The remaining notes are on the crystal's structure and ground state.", "r²SCAN can give a metal moments that are too large, or that the real one lacks, and can choose the wrong order."], "caution": "The crystal's structure or ground state is in some doubt; see the notes after the results.", "structure": {"cell": {"a": 11.737, "b": 4.807, "c": 11.521, "beta": 117.92}, "sites": [["La", "4i", 0.0138, 0, 0.3322], ["La", "4i", 0.1859, 0, 0.1014], ["Ag", "4i", 0.2774, 0, 0.6497], ["Sn", "4i", 0.3583, 0, 0.4319], ["Sn", "4i", 0.4808, 0, 0.1189]], "relaxed_in": "r²SCAN", "starting_structure": "a calculated one from the Alexandria database", "slab": {"atoms": 40, "thickness_A": 11.7, "surface_cell": {"a": 4.81, "b": 20.38, "gamma": 90.0}}}, "values": {"surface_energy_J_per_m2": 0.64, "work_function_eV": 2.9, "tensile_surface_stress_averaged_over_directions_N_per_m": 0.4, "outer_atoms_move_out_from_slab_middle_A": {"La": -0.24}}, "ground_state": {"method": "r²SCAN", "program": "dft", "energy_above_hull_meV_per_atom": 34, "magnetic_order": "antiferromagnetic", "kind_of_order_is_decided_in_this_method": false}, "notes_on_the_results": {"notes": ["The remaining notes are on the crystal's structure and ground state.", "The magnetic order is undecided, since the lowest states are too close to rank with confidence."]}, "run_times": {"this_property": ["The learned potential PET-OMat, first guess at the structure, which DFT may not use (20 atoms): 8 s on 4 vCPUs (Intel Xeon).", "The learned potential PET-OMat, screening and relaxations of candidate slabs, 5 runs: from 9 s (at most 96 atoms) to 3.2 min (at most 96 atoms, 12 faces) on 16 vCPUs (AMD EPYC), summing to 5.7 min.", "r²SCAN relaxation in a fixed cell, 3 runs (spin-polarised, cell with vacuum): from 95 s (20 atoms, 64 k-points, 6 steps) to 2.8 min (20 atoms, 64 k-points, 5 steps) on 16 vCPUs, summing to 6.4 min.", "r²SCAN relaxation in a fixed cell (100 atoms, 8 k-points, spin-polarised, cell with vacuum, 6 steps): 7.1 min on 32 vCPUs (Intel Xeon).", "r²SCAN single point, 7 runs (spin-polarised): from 71 s (20 atoms, 432 k-points) to 7.0 min (100 atoms, 15 k-points, cell with vacuum) on 16 vCPUs, summing to 23 min.", "Together these used 13 vCPU-hours.", "These runs were for 4 cuts of its faces together."]}}